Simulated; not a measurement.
{"formula": "GaAl7N8", "space_group": "Cm", "property": "a dopant's or impurity's charge states, levels and formation energy", "of": {"defect": "Be on Al's site", "site": ["Al", "4b", 0.2511, 0.2502, 0.5008]}, "series": ["Guests on Al's site in GaAl7N8 (Cm)", "Be on Al's site in different crystals"], "results": {"r²SCAN": {"method": {"name": "r²SCAN supercell at one k-point, searched from several starting structures in PBEsol, corrected for its size, and set against HSE06's band edges, with the energies of the states that are stable or nearly so from a larger supercell of 128 atoms", "program": "VASP 6.6.1 for the supercells and the alignment of the band edges, and our DFT code for the host's permittivities, gap in HSE06 and competing phases, with our own scripts for the search, the relaxations and the size correction", "known_error": "As it's run here, 23 levels of single acceptors were 0.20 eV from measured ones on average, or 48% of their mean depth, and mostly too deep. It gave no value for 1 more, which may be the harder ones. The tests of the method as it's run here weren't blind: the calculation, and our rules for which values count, were refined after results on those cases had been seen, though nothing was fitted to them. With earlier builds and no larger supercell, a blind test missed our pass mark on 15 acceptors, whose depths were 0.20 eV from measured ones on average (75% of the mean depth), and mostly too large. Localised holes have come out as much as 0.8 eV too deep, which for Zn in Ga₂O₃ was 108% of the measured depth. Formation energies were checked only for 8 interstitial 3d metals in Si, and were 0.43 eV (16%) from measured ones on average, and mostly too low.", "formation_energies": "They are VASP's, all lowered by 0.02 eV, which is our DFT code's difference from it on single points at a charge of −1, each with its own elements. That is because VASP's PAW files here are lighter."}, "values": {"host_band_gap_in_HSE06_eV": 5.23, "stable_charges": [0, -1], "further_charges_may_be_stable": true, "transition_levels": [{"charges": "0/-1", "rests_on": "the carrier's orbital in the distorted cell without it, which avoids self-interaction", "below_conduction_band_eV": 4.02, "kind": "hole localised at the defect"}], "formation_energy_with_fermi_level_at_valence_band_top_eV": {"0": 2.41, "-1": 3.61}, "formation_energy_with_fermi_level_in_mid_gap_eV": 1.0, "growth_for_these_energies": {"favours_the_defect": "most", "chemical_potentials_from_elements_at_0_K_eV": {"Be": -1.33, "Al": -2.23}, "in_equilibrium_with": ["N₂ gas at 1000 K and 1 bar", "solid Be₃N₂ from the Materials Project", "solid AlN from the Materials Project"]}, "unpaired_electrons": {"0": 1, "-1": 0}, "capture_of_a_carrier": {"charge_before": 0, "captures": "electron", "zero_phonon_line_eV": 4.02, "relaxation_energy_eV": 1.09, "mean_phonon_energy_meV": 64, "huang_rhys_factor": 17.0, "classical_barrier_to_nonradiative_capture_eV": 1.97, "emission_peak_if_radiative_eV": 2.93, "emission_width_at_300_K_eV": 0.68}}, "bader_charges": {"method": "Bader's partition of r²SCAN's density in our DFT code, on VASP's structures and spins, in units of e. They are usually much smaller than formal charges.", "by_the_cell's_charge": {"−1": {"guest": 1.73, "atom_that_it_replaces": 2.5, "nearest_neighbours": [{"element": "N", "count": 4, "mean_charge": -2.37, "in_the_perfect_crystal": -2.39}]}}}, "second_code": {"method": "Our DFT code repeated the stable states in r²SCAN as single points on VASP's structures and spins, with its own PAW files and its own energies of the elements. It then searched each for a lower electronic state, with the spin free and the atoms held. The structures, the band edges, any change in a larger supercell and any hydrogen-like estimate are taken from the first calculation, so those aren't checked. For a localised carrier only the closed shell at its structure was repeated, since its energy is taken from that.", "levels_above_valence_band": {"(0/−1)": {"dft_eV": 1.19, "difference_as_percent_of_the_gap": -0.3}}, "formation_energy_from_the_elements_in_mid_gap": {"VASP_eV": 1.91, "dft_eV": 1.89, "difference_as_percent": -1.0}, "search_by_charge": {"−1": "It found no state more than 0.05 eV lower."}}}, "HSE06": {"method": {"name": "HSE06 supercell at one k-point, with the atoms relaxed from where r²SCAN left them after a search in PBEsol, and from its own state with a further hole, and corrected for its size, with r²SCAN's changes of energy in a larger supercell of 128 atoms", "program": "Our DFT code, after the semilocal runs in VASP 6.6.1, with our own scripts for the search, the relaxations and the size correction", "known_error": "As it's run here, 22 levels of single acceptors were 0.12 eV from measured ones on average, or 29% of their mean depth. It gave no value for 2 more, which may be the harder ones. The tests of the method as it's run here weren't blind: the calculation, and our rules for which values count, were refined after results on those cases had been seen, though nothing was fitted to them. It usually binds a localised hole less deeply than the study in r²SCAN does."}, "values": {"host_band_gap_eV": 5.23, "stable_charges": [0, -1], "further_charges_may_be_stable": true, "transition_levels": [{"charges": "0/-1", "above_valence_band_eV": 0.94, "below_conduction_band_eV": 4.29}], "capture_of_a_carrier": {"charge_before": 0, "captures": "electron", "zero_phonon_line_eV": 4.29, "relaxation_energy_eV": 1.19, "mean_phonon_energy_meV": 63, "huang_rhys_factor": 19.0, "classical_barrier_to_nonradiative_capture_eV": 2.02, "emission_peak_if_radiative_eV": 3.1, "emission_width_at_300_K_eV": 0.7}}}, "DD-RSH-CAM": {"method": {"name": "DD-RSH-CAM supercell at one k-point, with the atoms relaxed from where r²SCAN left them after a search in PBEsol, and from its own state with a further hole, and corrected for its size, with r²SCAN's changes of energy in a larger supercell of 128 atoms", "program": "Our DFT code, after the semilocal runs in VASP 6.6.1, with our own scripts for the search, the relaxations and the size correction", "known_error": "As it's run here, 20 levels of single acceptors were 0.53 eV from measured ones on average, or 122% of their mean depth, and mostly too deep. We count that as a miss. It gave no value for 4 more, which may be the harder ones. The tests of the method as it's run here weren't blind: the calculation, and our rules for which values count, were refined after results on those cases had been seen, though nothing was fitted to them. Localised holes have come out over 1 eV too deep, which for Li in MgO is over 150% of the measured depth."}, "values": {"host_band_gap_eV": 5.99, "stable_charges": [1, 0, -1], "further_charges_may_be_stable": true, "transition_levels": [{"charges": "+1/0", "above_valence_band_eV": 0.32, "below_conduction_band_eV": 5.66}, {"charges": "0/-1", "above_valence_band_eV": 1.66, "below_conduction_band_eV": 4.32}], "capture_of_a_carrier": {"charge_before": 0, "captures": "electron", "zero_phonon_line_eV": 4.32, "relaxation_energy_eV": 1.25, "mean_phonon_energy_meV": 64, "huang_rhys_factor": 19.6, "classical_barrier_to_nonradiative_capture_eV": 1.89, "emission_peak_if_radiative_eV": 3.07, "emission_width_at_300_K_eV": 0.72}}}}, "formation_energy_from_the_elements_in_mid_gap": {"about": "The guest comes from its element at 0 K, and any atom that it replaces returns to its own, so no compound limits their chemical potentials. The Fermi level is in the middle of HSE06's gap, and each method has its own lowest charge there. The elements have r²SCAN's structures and magnetic orders in each method, but for weak moments and moves worth under 0.05 eV, and any change that r²SCAN found in a larger supercell is added in each, unless the notes on HSE06 say otherwise. Unless it's noted otherwise, the r²SCAN and rev-vdW-DF2 values are VASP's, shifted by our DFT code's difference from it on single points in r²SCAN. The HSE06 value comes from the same code and supercells as its levels, with no dispersion forces. The rev-vdW-DF2 value comes from single points in VASP on r²SCAN's structures and spins, at each charge within 0.5 eV of the lowest in r²SCAN. HSE06's and rev-vdW-DF2's formation energies haven't been checked against measurements.", "r²SCAN": {"program": "VASP, shifted towards our DFT code", "charge": -1, "energy_eV": 1.89}, "HSE06": {"program": "our DFT code", "charge": -1, "energy_eV": 1.83, "by_charge_with_fermi_level_at_valence_band_top_eV": {"0": 3.5, "−1": 4.44}}, "rev-vdW-DF2": {"program": "VASP, shifted towards our DFT code", "charge": -1, "energy_eV": 1.55}, "agreement": {"on_the_sign": "they agree", "spread_eV": 0.34, "spread_as_percent_of_the_mean_size": 19}}, "explaining_quantities": {"about": "These are for the first supercell, and the charges that came out stable, except those whose energy is only an estimate. Each functional relaxes from the last one's structure, and stops once it's predicted to gain under 8 meV more (16 in r²SCAN, after its first step), so distances may be a few hundredths of an Å off its own minimum, or still the last one's. One k-point can split bonds that should be equal, by as much as 6% for a soft centre in a narrow gap, and so a splitting of that size doesn't show a real distortion. A guest's move off its site may be false too. Orbitals are Kohn–Sham ones at the supercell's one k-point, which misses the band edges, and count from that functional's own valence-band top with no correction for the cell's charge, so they aren't transition levels. The nearest atoms needn't all be bonded.", "host_band_edges_on_r²SCAN's_structure_with_the_mean_potentials_aligned": {"r²SCAN": {"valence_band_top_eV": 0.0, "conduction_band_bottom_eV": 4.48}, "HSE06": {"valence_band_top_eV": -0.63, "conduction_band_bottom_eV": 4.59}}, "host_static_permittivity_in_r²SCAN_principal_values": [8.0, 8.0, 9.3], "r²SCAN": {"moments_and_shares": "within VASP's atomic spheres", "nearest_atoms_of_the_replaced_atom_Å": {"N": [1.88, 1.88, 1.89, 1.9]}, "by_charge": {"0": {"nearest_atoms_Å": {"N": [1.7, 1.7, 1.72, 2.5]}, "guest_off_its_site_Å": 0.4, "largest_move_of_a_host_atom_Å": 0.21, "percent_of_the_trapped_carrier_on_the_guest": 2}, "-1": {"no_atom_moved_in_this_functional": true, "nearest_atoms_Å": {"N": [1.8, 1.81, 1.83, 1.84]}, "guest_off_its_site_Å": 0.02, "largest_move_of_a_host_atom_Å": 0.08, "the_cell's_moment_μB": 0, "highest_filled_orbital": {"eV": 0.14, "percent_on_the_guest": 2}, "lowest_empty_orbital": {"eV": 5.51, "percent_on_the_guest": 0}}}}, "HSE06": {"moments_and_shares": "Hirshfeld's and Voronoi's, in our DFT code", "nearest_atoms_of_the_replaced_atom_Å": {"N": [1.88, 1.88, 1.89, 1.9]}, "by_charge": {"0": {"nearest_atoms_Å": {"N": [1.7, 1.71, 1.72, 2.57]}, "guest_off_its_site_Å": 0.42, "largest_move_of_a_host_atom_Å": 0.25, "the_cell's_moment_μB": 1, "moment_on_the_guest_μB": 0.02, "highest_filled_orbital": {"eV": -0.1, "percent_on_the_guest": 0}, "lowest_empty_orbital": {"eV": 1.95, "percent_on_the_guest": 3}}, "-1": {"nearest_atoms_Å": {"N": [1.81, 1.82, 1.84, 1.85]}, "guest_off_its_site_Å": 0.02, "largest_move_of_a_host_atom_Å": 0.07, "the_cell's_moment_μB": 0, "highest_filled_orbital": {"eV": 0.12, "percent_on_the_guest": 2}, "lowest_empty_orbital": {"eV": 6.29, "percent_on_the_guest": 1}}}}, "DD-RSH-CAM": {"moments_and_shares": "Hirshfeld's and Voronoi's, in our DFT code", "nearest_atoms_of_the_replaced_atom_Å": {"N": [1.88, 1.88, 1.89, 1.9]}, "by_charge": {"+1": {"nearest_atoms_Å": {"N": [1.57, 1.57, 2.44, 2.64]}, "guest_off_its_site_Å": 0.63, "largest_move_of_a_host_atom_Å": 0.25, "the_cell's_moment_μB": 2, "moment_on_the_guest_μB": 0.04, "highest_filled_orbital": {"eV": -0.25, "percent_on_the_guest": 0}, "lowest_empty_orbital": {"eV": 2.49, "percent_on_the_guest": 7}}, "0": {"nearest_atoms_Å": {"N": [1.7, 1.71, 1.72, 2.63]}, "guest_off_its_site_Å": 0.45, "largest_move_of_a_host_atom_Å": 0.28, "the_cell's_moment_μB": 1, "moment_on_the_guest_μB": 0.01, "highest_filled_orbital": {"eV": -0.12, "percent_on_the_guest": 0}, "lowest_empty_orbital": {"eV": 3.28, "percent_on_the_guest": 4}}, "-1": {"nearest_atoms_Å": {"N": [1.81, 1.82, 1.84, 1.86]}, "guest_off_its_site_Å": 0.02, "largest_move_of_a_host_atom_Å": 0.07, "the_cell's_moment_μB": 0, "highest_filled_orbital": {"eV": 0.12, "percent_on_the_guest": 2}, "lowest_empty_orbital": {"eV": 7.14, "percent_on_the_guest": 1}}}}}, "structure": {"host": {"relaxed_in": "r²SCAN", "relaxed_by": "our DFT code", "cell": {"a": 10.019, "b": 6.231, "c": 7.364, "beta": 132.87}, "sites": [["Ga", "2a", 0, 0, 0], ["Al", "2a", 0.0854, 0, 0.6667], ["Al", "2a", 0.5012, 0, 0.0005], ["Al", "2a", 0.5827, 0, 0.666], ["Al", "4b", 0.2511, 0.2502, 0.5008], ["Al", "4b", 0.3348, 0.2494, 0.1681], ["N", "2a", 0.3109, 0, 0.0007], ["N", "2a", 0.3929, 0, 0.6667], ["N", "2a", 0.8052, 0, 1], ["N", "2a", 0.8928, 0, 0.6602], ["N", "4b", 0.0613, 0.2506, 0.5008], ["N", "4b", 0.1471, 0.2548, 0.1709]], "starting_structure": "an ordered model of a disordered alloy, made by putting other elements into a structure from the Materials Project or the Crystallography Open Database and relaxing it with the learned potential PET-OMat"}, "defect_in_r²SCAN": {"supercell_vectors_Å": [[-5.009, -6.231, -5.396], [5.009, -6.231, 5.396], [-5.01, -6.231, 5.398]], "the_16_nearest_atoms_from_the_guest_by_charge_Å": {"0": [["N", 0.71, -0.27, -1.51], ["N", 0.72, 1.18, 0.99], ["N", -1.68, -0.31, 0.18], ["N", 0.8, -2.05, 1.18], ["Al", 0.15, 1.24, -2.5], ["Al", 0.14, 2.79, 0.18], ["Al", -2.34, -0.32, -1.6], ["Al", -2.35, 1.23, 1.08], ["Al", 2.61, -0.32, -1.58], ["Al", 2.62, 1.21, 1.07], ["Ga", 0.13, 1.22, 2.84], ["Ga", 0.13, -1.85, -2.48], ["Al", -2.31, -1.86, 1.07], ["N", 3.26, -0.33, 0.19], ["N", 0.75, 2.77, -1.6], ["N", -1.76, 1.24, -2.51]], "-1": [["N", 0.61, 1.48, 0.81], ["N", 0.61, 0.03, -1.7], ["N", -1.83, 0.0, 0.0], ["N", 0.58, -1.52, 0.87], ["Al", -2.43, -1.54, 0.88], ["Al", -2.44, -0.01, -1.76], ["Al", -2.46, 1.52, 0.88], ["Al", 2.47, -1.55, 0.88], ["Al", 2.49, -0.01, -1.77], ["Ga", 0.02, 1.53, 2.65], ["Al", 2.5, 1.52, 0.88], ["Al", 0.02, 3.06, 0.0], ["Al", 0.03, 1.52, -2.66], ["Ga", 0.02, -1.54, -2.66], ["Al", 0.03, -1.55, 2.66], ["Al", 0.03, -3.09, 0.0]]}}}, "notes": {"on all the methods": ["Charges from +1 to −1 were calculated, in a supercell of 64 atoms whose images lie 9.6 Å apart. There, at one mean-value k-point, away from Γ, VASP relaxed 54 defect structures with PBEsol, and then, with r²SCAN, the best at each charge that the defect held. A relaxation stops, often at its first step in the second functional, once it is predicted to gain under 4 meV more in the first or 8 meV in the second (16 after its first step), and that gain is counted. One that runs out of steps may have up to 50 meV left. The size correction (after Kumagai and Oba) uses a static permittivity of 8.0 to 9.3 by axis. Of the structures in PBEsol, 4 began from random distortions on the reported site, at a charge of −1. Where PBEsol left other forms near the best there, the lowest few were relaxed in r²SCAN too. Last, one in PBEsol began from the best structure of a nearby charge. That stage found no clearly lower state that is counted. Each of three sites of Al had its own search through the charges. The numbers here are for the site Al4, on which the defect costs least in r²SCAN, to within 0.05 eV, at a charge of 0. Of the five sites that Al has, only three were calculated.", "The levels on the other sites are only for information, and are from r²SCAN's energies in the first supercell, counted from HSE06's valence-band top. On Al3 it costs 0.01 eV more in mid-gap, and has (0/−1) at 1.30 eV.", "Only the nearest neighbours are listed, so longer bonds may be left out.", "An element's sites are numbered in the order in which the structure lists them.", "Every value leaves out spin–orbit coupling, which in r²SCAN hardly changes the host's gap.", "The host was relaxed with its symmetry kept. On a coarser k-mesh that both codes took, VASP's gap with the supercell's PAW files differs from our DFT code's in HSE06 by −0.008 eV (−0.2%), and in DD-RSH-CAM by −0.045 eV (−0.7%). The conduction-band bottom is set by our DFT code's gap, so depths below it from VASP's cells would change by as much against VASP's own.", "DD-RSH-CAM's share of exact exchange comes from the electronic permittivity in r²SCAN, and wasn't made self-consistent. Fitted to the screening in the random-phase approximation on r²SCAN's bands, its inverse range is 1.44 Å⁻¹.", "The search can still miss a lower structure. In 91 settled defects of a random sample, twelve further random starting structures at each charge that they held lowered the least energy at some Fermi level by over 0.1 eV in 11, in r²SCAN's first supercell. The median of those falls was 0.4 eV (17% of the gap), and the largest 1.9 eV. Counting unstable charges too, 27 of 424 states fell by over 0.1 eV. This record's values include no such further random structures.", "To scale any error here, 0.1 eV is 1.9% of this crystal's gap in HSE06. The tests and other runs of ours that the methods' notes cite mostly used earlier builds of the programs."], "on r²SCAN": ["Aligned by the mean electrostatic potential, HSE06's valence-band top lies 0.63 eV below r²SCAN's, and its conduction-band bottom 0.11 eV above r²SCAN's, whose gap is 4.48 eV with the supercell's settings. Unless it is said below, a deep level stays put while those edges move, so its depth changes by that edge's shift.", "With r²SCAN, VASP also relaxed the states that are stable or nearly so in a larger supercell, of 128 atoms whose images lie 11.8 Å apart, and corrected them likewise. That changed their energies by +0.03 eV at 0 with the hole trapped, +0.03 eV at 0 with the hole trapped in another way and −0.03 eV at −1. The results include those changes, while the structures and the relaxation that follows a capture are the first cell's. Any other charge takes the change of the nearest one that was repeated without a trapped carrier. Counting from the valence-band top, the first cell alone gave (0/−1) at 1.26 eV.", "At the level (0/−1) the hole is localised on a single N (one with 3 Al and 1 Be neighbours). Its energy is taken from the orbital that it empties, in the distorted cell with that orbital filled, since r²SCAN would spread it out, and moves with the valence-band top from r²SCAN to HSE06. It isn't known whether the defect can turn positive, since no starting structure put a second hole into the first one's distortion.", "At a charge of −1, it has 4 N at 1.80 to 1.84 Å, where Al had 4 N at 1.89 Å. At a charge of 0 the defect has the localised hole. 67% of its orbital is on one N. The N's bond to Be, of 1.84 Å, lengthens by 0.66 Å, and its 3 bonds to Al, of 1.88 Å, lengthen by 0.01 Å. The N moves 0.33 Å relative to those neighbours.", "These energies put the crystal 2 meV per atom above its competing phases of other formulas, which is within the functional's error, so it is taken as level with them, which narrows the chemical potentials' range or fixes them.", "At a charge of 0 the defect can capture an electron from the conduction-band bottom, which frees 4.02 eV. The atoms then move, by 1.9 amu^½ Å in mass-weighted distance, and give 1.09 eV to phonons, so the emission peaks at 2.93 eV. Of that relaxation, 0.22 eV is the correction for the cell's size, mostly for the ions' polarisation beyond it. The motion and its forces are only those within the cell. By the forces that set off that motion, the phonons' mean energy is 64 meV, and so the Huang–Rhys factor is 17. That makes the band 0.62 eV wide at half its height in the cold, and 0.68 eV at 300 K. The two states' parabolas cross 2.0 eV up, which is the classical barrier to capture without light. Any error in HSE06's gap passes into these energies. Stiff modes rule the phonons' mean energy, so the Huang–Rhys factor is a lower bound. In our tests of an earlier version of this method in GaN, emission peaks were 0.15 to 0.9 eV too low, or 4 to 26% of its gap.", "These further numbers aren't settled. A state at a charge of +1 isn't counted, since this method can't put a further, loosely held hole on the same footing as the trapped first one. If it is counted, then by r²SCAN's own states, at +1, 0 and −1, without the trapped one, (+1/0) lies 0.07 eV above the valence-band top. A carrier in a wide orbital is counted from its band edge there, and moves with it from r²SCAN to HSE06. The energy of so spread a hole depends on the cell. At its one k-point, the perfect crystal's highest filled level lies 0.11 eV below the valence-band top.", "N₂ is taken as no richer than at 1000 K and 1 bar, and all else is at 0 K. With the Fermi level less than 1.62 eV below the conduction-band bottom its energy is below zero, so it would form until it had pushed the Fermi level back.", "HSE06 often makes so wide a gap too narrow, by a few tenths of an eV or, in the widest, by over 2 eV, so levels may lie further from one edge or both than is given, and one just inside the true gap may be missed. The edges' error also passes into the formation energies of charged states, and of those with a shallow or localised carrier.", "The chemical potentials rest on energies at 0 K in r²SCAN, by our DFT code, of the elements, the host and any competing phases, each relaxed within its symmetry and searched for lower magnetic states in small cells. Those phases were picked from lists of known and predicted crystals by earlier calculations and learned potentials' estimates, so one may have been missed. Unmeasured cells that seem to be only the host with a little of the guest weren't counted."], "on HSE06": ["Our DFT code then relaxed the perfect cell and five of the defect's structures in HSE06, on the same lattice. The perfect cell's atoms moved by up to 0.01 Å, which gained 0.01 eV, and the defect's structures were given the same moves beforehand. The valence-band top and the gap of 5.23 eV are HSE06's by our DFT code for the crystal's own cell, whose atoms were relaxed likewise, but on a k-mesh and with its symmetry kept. That hardly changed the gap.", "At each structure's end our DFT code searched for a lower electronic state, with the net spin free. The atoms were held in that search, so it can miss a state that is lower only once they have moved. For the states that count it found none more than 0.03 eV lower.", "At a charge of +1 the defect was also relaxed from this hybrid's state at a charge of 0, with a further hole put on another N nearby, which gave no clearly lower state with that hole trapped.", "With r²SCAN, VASP also relaxed the states that are stable or nearly so in a larger supercell, of 128 atoms whose images lie 11.8 Å apart, and corrected them likewise. That changed their energies by +0.03 eV at 0 and −0.03 eV at −1. HSE06 wasn't run in that cell, and its energies at those charges are given the same changes. Any other charge takes the change of the nearest one that was repeated without a trapped carrier. Where its own hole is spread and not trapped, that state takes the change of the one without it.", "As the Fermi level rises through the gap, the defect's charge goes from 0 to −1. (0/−1) lies 0.94 eV above the valence-band top and 4.29 eV below the conduction-band bottom. No positive state was found to be stable in the gap.", "That study's energy at a charge of 0 isn't plain r²SCAN's, whose self-interaction tends to spread a carrier. The trapped hole's energy is taken from its orbital, as calculated in the same structure without that carrier.", "At a charge of −1, it has 4 N at 1.81 to 1.85 Å, where Al had 4 N at 1.89 Å. At a charge of 0, with one unpaired electron and 65% of the atoms' spin on one N, it has 3 N at 1.71 Å, where Al had 4 N at 1.89 Å (of which 1 N is now 2.57 Å away), and lies 0.4 Å off the site.", "At a charge of +1 it can rearrange, but the best such structure that was found misses being stable by 0.47 eV where it comes nearest: it has 4 N at 1.73 Å, where Al had 4 N at 1.89 Å, and lies 0.3 Å off the site, and 2 N atoms have moved 0.7 Å off their sites, and two N have formed a bond of 1.70 Å.", "The defect's own relaxation in HSE06 gained 0.03 eV at +1, 0.37 eV at 0 and 0.01 eV at −1. Methods can differ by half an eV or more on such a carrier, even on one structure.", "At a charge of 0 the defect can capture an electron from the conduction-band bottom, which frees 4.29 eV. The atoms then move, by 2.0 amu^½ Å in mass-weighted distance, and give 1.19 eV to phonons, so the emission peaks at 3.10 eV. Of that relaxation, 0.22 eV is the correction for the cell's size, mostly for the ions' polarisation beyond it. The motion and its forces are only those within the cell. By the forces that set off that motion, the phonons' mean energy is 63 meV, and so the Huang–Rhys factor is 19. That makes the band 0.64 eV wide at half its height in the cold, and 0.70 eV at 300 K. The two states' parabolas cross 2.0 eV up, which is the classical barrier to capture without light. Any error in HSE06's gap passes into these energies. Stiff modes rule the phonons' mean energy, so the Huang–Rhys factor is a lower bound. This hybrid's light, as it's calculated here, wasn't checked against measurement.", "HSE06 often makes so wide a gap too narrow, by a few tenths of an eV or, in the widest, by over 2 eV, so levels may lie further from one edge or both than is given, and one just inside the true gap may be missed.", "The search can miss holes that are trapped on separate anions, and the hybrid was given a further start for them only where its notes say so, on one choice of atoms. So a state with several holes may lie lower than any here, by some tenths of an eV or more, which would move or add levels on the valence band's side."], "on DD-RSH-CAM": ["Our DFT code then relaxed the perfect cell and five of the defect's structures in DD-RSH-CAM, on the same lattice. The perfect cell's atoms moved by up to 0.01 Å, which gained 0.00 eV, and the defect's structures were given the same moves beforehand. The valence-band top and the gap of 5.99 eV are DD-RSH-CAM's by our DFT code for the crystal's own cell, whose atoms were relaxed likewise, but on a k-mesh and with its symmetry kept. That hardly changed the gap. DD-RSH-CAM's share of exact exchange falls from 100% at short range to 23% at long range, which is the inverse of the crystal's electronic permittivity, and is half way between at 0.3 Å.", "At each structure's end our DFT code searched for a lower electronic state, with the net spin free. The atoms were held in that search, so it can miss a state that is lower only once they have moved. For the states that count it found none more than 0.03 eV lower.", "At a charge of +1 the defect was also relaxed from this hybrid's state at a charge of 0, with a further hole put on another N nearby, which gave the state that counts, whose gain on relaxing is from there. It takes the larger supercell's change at 0, whatever is said of its own charge.", "With r²SCAN, VASP also relaxed the states that are stable or nearly so in a larger supercell, of 128 atoms whose images lie 11.8 Å apart, and corrected them likewise. That changed their energies by +0.03 eV at 0 and −0.03 eV at −1. DD-RSH-CAM wasn't run in that cell, and its energies at those charges are given the same changes. Any other charge takes the change of the nearest one that was repeated without a trapped carrier. Where its own hole is spread and not trapped, that state takes the change of the one without it.", "As the Fermi level rises through the gap, the defect's charge goes from +1 to 0, then −1. (+1/0) lies 0.32 eV above the valence-band top and 5.66 eV below the conduction-band bottom. (0/−1) lies 1.66 eV above the valence-band top and 4.32 eV below the conduction-band bottom.", "That puts (0/−1) 4.02 eV below HSE06's conduction-band bottom. That study's energy at a charge of 0 isn't plain r²SCAN's, whose self-interaction tends to spread a carrier. The trapped hole's energy is taken from its orbital, as calculated in the same structure without that carrier.", "At a charge of −1, it has 4 N at 1.81 to 1.86 Å, where Al had 4 N at 1.89 Å. At a charge of 0, with one unpaired electron and 69% of the atoms' spin on one N, it has 3 N at 1.71 Å, where Al had 4 N at 1.89 Å (of which 1 N is now 2.63 Å away), and lies 0.5 Å off the site. At a charge of +1, with two unpaired electrons and 69% of the atoms' spin on two N, it has 2 N at 1.57 Å, where Al had 4 N at 1.89 Å (of which 2 N are now 2.44 to 2.64 Å away), and lies 0.6 Å off the site.", "The defect's own relaxation in DD-RSH-CAM gained 0.55 eV at +1, 0.61 eV at 0 and 0.01 eV at −1. Methods can differ by half an eV or more on such a carrier, even on one structure.", "At a charge of 0 the defect can capture an electron from the conduction-band bottom, which frees 4.32 eV. The atoms then move, by 2.2 amu^½ Å in mass-weighted distance, and give 1.25 eV to phonons, so the emission peaks at 3.07 eV. Of that relaxation, 0.22 eV is the correction for the cell's size, mostly for the ions' polarisation beyond it. The motion and its forces are only those within the cell. By the forces that set off that motion, the phonons' mean energy is 64 meV, and so the Huang–Rhys factor is 20. That makes the band 0.67 eV wide at half its height in the cold, and 0.72 eV at 300 K. The two states' parabolas cross 1.9 eV up, which is the classical barrier to capture without light. Any error in DD-RSH-CAM's gap passes into these energies. Stiff modes rule the phonons' mean energy, so the Huang–Rhys factor is a lower bound. This hybrid's light, as it's calculated here, wasn't checked against measurement.", "The search can miss holes that are trapped on separate anions, and the hybrid was given a further start for them only where its notes say so, on one choice of atoms. So a state with several holes may lie lower than any here, by some tenths of an eV or more, which would move or add levels on the valence band's side.", "A further hole began with its spin parallel to the others. "]}, "run_times": ["HSE06 single point, with a search for lower states, in our DFT code, 2 runs (64 atoms): 91 to 99 s each on 8 vCPUs (AMD EPYC, Intel Xeon).", "HSE06 relaxation, with a search for lower states, in our DFT code, 6 runs (64 atoms): 53 to 939 s each on 8 vCPUs (AMD EPYC, Intel Xeon).", "HSE06 band edges of the host in our DFT code (16 atoms): 16 s on 16 vCPUs (AMD EPYC).", "HSE06 relaxation of the host's own cell in our DFT code (16 atoms): 155 s on 8 vCPUs (Intel Xeon).", "HSE06 band edges of the host in our DFT code (16 atoms): 84 s on 8 vCPUs (Intel Xeon).", "DD-RSH-CAM single point, with a search for lower states, in our DFT code, 2 runs (64 atoms): 118 to 124 s each on 8 vCPUs (AMD EPYC, Intel Xeon).", "DD-RSH-CAM relaxation, with a search for lower states, in our DFT code, 6 runs (64 atoms): 70 to 915 s each on 8 vCPUs (AMD EPYC, Intel Xeon).", "DD-RSH-CAM band edges of the host in our DFT code (16 atoms): 28 s on 16 vCPUs (AMD EPYC).", "DD-RSH-CAM relaxation of the host's own cell in our DFT code (16 atoms): 94 s on 8 vCPUs (AMD EPYC).", "DD-RSH-CAM band edges of the host in our DFT code (16 atoms): 79 s on 8 vCPUs (AMD EPYC).", "HSE06 single point of a reference in our DFT code, 2 runs (1 to 2 atoms): 10 to 12 s each on 8 vCPUs (AMD EPYC).", "r²SCAN single point, with a search for lower states, in our DFT code, 3 runs (64 atoms): 20 to 59 s each on 8 vCPUs (AMD EPYC, Intel Xeon).", "r²SCAN single point of a reference in our DFT code, 2 runs (1 to 2 atoms): 2 to 3 s each on 8 vCPUs (AMD EPYC)."]}